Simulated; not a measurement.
{"formula": "YWB3", "space_group": "P2_1/m", "property": "orbital make-up of the electronic states", "method": {"name": "r²SCAN, with Löwdin's projections of the states", "program": "our DFT code", "known_error": "In our tests on 61 crystals, our DFT code and VASP agreed within 0.05 eV on a centre and 1 point on a share nine times in ten, but another choice of orbitals often changes a share by 10 to 60% of itself, and typically moves a centre by 0.1 eV, or by 0.3 for an early metal's d and 0.7 for a metal's p."}, "notes": ["Our DFT code projects the states on free atoms' orbitals, made orthogonal by Löwdin's method, and our own script averages over energy, so counts and shares are approximate.", "A shell's centre is the mean energy of the middle 80% of its filled states, over all its element's atoms, and its marks are the means around their 10% and 90% points. Its count includes its share of the bonds, so a formally empty shell has one too.", "Energies are from the Fermi level, and states are counted down to −17 eV. A shell may have gaps between its marks, so its centre is a mean and needn't be a level. Weight in a distant band can pull a mark far out, and the centre too.", "Densities of states are of both spins, and are converged to about 5%, except beside narrow peaks and in dips. Those at the Fermi level are averaged over about 0.1 eV, so beside a steep edge they take in its tail.", "The rest of the states lies in shells that aren't named, such as most elements' outer s, or in no orbital, as between the atoms. Most metals' empty p shells aren't projected on, so their neighbours' counts and shares take in part of that weight.", "The d shell of Y is wide enough to take in part of the neighbours' states, so its weight in the filled states and at the Fermi level can be too high.", "These states are calculated without spin–orbit coupling, which would split W 5d."], "structure": {"cell": {"a": 5.438, "b": 3.159, "c": 6.831, "beta": 102.42}, "sites": [["Y", "2e", 0.1729, 0.25, 0.2078], ["W", "2e", 0.313, 0.25, 0.7195], ["B", "2e", 0.5847, 0.25, 0.0255], ["B", "2e", 0.5877, 0.25, 0.5052], ["B", "2e", 0.9166, 0.25, 0.5072]], "relaxed_in": "r²SCAN", "starting_structure": "a calculated one, made by putting other elements into a structure from the Materials Project or the Crystallography Open Database and relaxing it with the learned potential PET-OMat"}, "values": {"filled_shells": {"Y 4d": {"electrons_per_atom": 2.1, "centre_eV": -3.08, "lower_mark_eV": -9.0, "upper_mark_eV": -0.6}, "W 5d": {"electrons_per_atom": 4.8, "centre_eV": -3.64, "lower_mark_eV": -8.2, "upper_mark_eV": -0.9}, "B 2p": {"electrons_per_atom": 2.5, "centre_eV": -5.0, "lower_mark_eV": -9.6, "upper_mark_eV": -2.1}}, "states_at_the_fermi_level_per_eV_per_atom": 0.22, "mean_states_per_eV_per_atom_in_ranges_from_the_fermi_level": {"−1.5 to 0 eV": 0.27, "−0.3 to 0 eV": 0.21, "0 to 0.3 eV": 0.25, "0 to 1.5 eV": 0.3}, "shares_at_the_fermi_level_percent": {"W 5d": 48, "Y 4d": 27, "B 2p": 20, "the rest": 5}, "states_at_the_fermi_level_per_eV_per_atom_of_its_element": {"Y 4d": 0.29, "W 5d": 0.52, "B 2p": 0.073}}, "ground_state": {"method": "r²SCAN", "program": "our DFT code", "energy_above_hull_meV_per_atom": 0, "magnetic_order": "none"}, "notes_on_the_results": {"notes": ["Within 1.5 eV of the Fermi level the density of states, per eV and atom and averaged over about 0.1 eV, is highest (0.35) at −0.95 eV. Within 1.5 eV of the Fermi level it is lowest (0.20) at −0.25 eV."]}, "run_times": {"this_property": ["Our DFT code, r²SCAN single point with density of states (10 atoms, 462 k-points, 2,730-point k-mesh for the density of states): 20 s on 16 vCPUs (AMD EPYC)."]}}